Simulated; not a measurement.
{"subject": "Diffusion of Be along the Σ9 (114)[1-10] symmetric tilt boundary of Mo (bcc)", "series": ["Solutes and the host's own atoms diffusing along the Σ9 (114)[1-10] symmetric tilt boundary of Mo (bcc), in which the moving element changes", "Diffusion of Be along grain boundaries of Mo (bcc), in which the boundary changes", "Diffusion of Be along the Σ9 (114)[1-10] symmetric tilt boundary of metals, in which the host changes"], "method": "Plane-wave PAW r²SCAN, at a cutoff of 450 eV, with no spin–orbit coupling, zero-point energy, tunnelling or entropy. The periodic cell has 144 sites and one defect, 8.9 Å from its images. Its size is fixed, as are the atoms at its second boundary, 13.6 Å away. The perfect crystal's cell has 128 sites, and meshes that are about as dense. A learned potential proposed the defect's forms and the hops between them, some of several atoms at once, within about 4.5 Å of the boundary. An optimiser of ours then relaxed on r²SCAN's forces the forms that might be lowest, and the forms and saddles of the lowest routes, aiming at 0.03 eV/Å, on 5 k-points and with a Gaussian smearing of 0.25 eV. Those runs had no spin. It passed by those of the host's hops that the potential, corrected by the case's DFT results, put about 0.3 eV or more under their route's top. Hops in which atoms pass from site to site in a ring round the cell were left out. Each relaxed hop was traced from end to end, in steps that move no atom by more than about 1 Å, so a short one may have no points but its ends and its top. No frequencies were calculated. Each energy is a single point on 24 k-points, with a search for lower electronic states, extrapolated from a smearing of 0.15 eV. There the program solves a few k-points and interpolates to the rest, and the search's trials take a coarser mesh. The other methods are such single points on r²SCAN's deciding structures, on 24 k-points, scaled to their own volume of Mo: PBEsol (300 eV, lengths × 0.9932) and RPBE (300 eV, lengths × 1.008). Lengths, charges and moments are r²SCAN's. A route is a chain of hops that carries Be on without end, at least partly along the named direction, and its migration barrier is its highest point over that defect's lowest form. A guest and its vacancy or extra atom travel together, within about half the cell's width, so routes on which they part are left out. Each activation energy counts from the lowest state in its own cell, so where the boundary binds the mover it can have a higher one than the crystal and still carry more. An activation energy adds the cost of forming that defect from the lowest state of Be in the same cell, with the host's atoms taken from or given to the perfect crystal.", "known_errors": "In random cases without a gap, a second search, twice as hard and on another potential, changed the easiest direction's value by 0.03 eV on average (2% of the mean value), and by over 0.1 eV in 4 of 32, and the other direction's by 0.02 eV on average (1% of the mean value), and by over 0.1 eV in 3 of 32. In tests, mostly of metals' grain boundaries, a new search in a cell of about twice the area changed the easiest direction's value by 0.15 eV on average (8% of the mean value), and by over 0.1 eV in 7 of 12, and the other direction's by 0.13 eV on average (6% of the mean value), and by over 0.1 eV in 3 of 11. One ordered boundary or interface at 0 K isn't a real one, which is more disordered and has many routes.", "lab_check": "This sort missed its lab check, of activation energies in metals. Differences between guests in one metal were off by 0.41 eV, or 148% of their measured size. Differences between metals' self-diffusion were off by 0.50 eV, or 54% of their measured size. Most guests' measurements are of the triple product, which includes segregation, and were compared with the route's top over the guest in the perfect crystal. The median of three of our higher-energy boundaries stood for a polycrystal. Each was taken in its easiest direction, though a real polycrystal needs the harder ones too.", "clean_boundary": {"method": "r²SCAN", "crystal": "bcc", "sigma": 9, "disorientation_deg": 38.94, "energy_J_m2": 2.092, "excess_volume_A": 0.28, "work_of_separation_J_m2": 4.62, "roomiest_hole_radius_A": 2.16, "roomiest_hole_radius_in_the_bulk_A": 1.76, "repeat_in_coincidence_cells": 1, "found_by": "A search of 4,079 trials on interatomic potentials, ranked by the learned PET-MAD, varied the grains' slide, the boundary's number of atoms and its repeat, at the crystal's composition. r²SCAN relaxed the lowest candidates, and this is the lowest of those that ended soundly, or the simplest that ties with it."}, "in_the_perfect_crystal": [{"defect": "Be on a site", "searched": {"PET-MAD": {"starts": 5, "forms": 1}, "r²SCAN": {"forms": 1}}, "forms": [{"form": "A", "Be": {"neighbours_A": {"Mo": [2.73, 2.73, 2.73, 2.73, 2.73, 2.73, 2.73, 2.73, 3.09, 3.1, 3.1, 3.1, 3.1, 3.1]}, "next_atom_beyond_those_A": 4.45, "Voronoi_volume_A3": 15.4, "from_the_nearest_Mo_site_A": 0.0, "Bader_charge_e": 0.71}, "over_the_lowest_form_eV": {"r²SCAN": 0.0}}], "lowest_form_over_the_lowest_state_of_Be_here_eV": {"r²SCAN": 0.0, "PBEsol": 0.0, "RPBE": 0.0}}, {"defect": "Be in place of Mo, with one Mo vacancy", "searched": {"PET-MAD": {"starts": 25, "forms": 8, "paths": 19}, "r²SCAN": {"forms": 8, "paths": 2, "further_tops_looked_at": 1}}, "forms": [{"form": "A", "Be": {"neighbours_A": {"Mo": [2.73, 2.73, 2.73, 2.73, 2.73, 2.73, 2.73, 2.74, 3.09, 3.09, 3.09, 3.09, 3.09, 3.1]}, "next_atom_beyond_those_A": 4.45, "Voronoi_volume_A3": 15.4, "from_the_nearest_Mo_site_A": 0.0, "Bader_charge_e": 0.71}, "emptiest_Mo_site_before_it_was_emptied": {"neighbours_A": {"Mo": [2.73, 2.73, 2.73, 2.73, 2.73, 2.73, 2.73, 2.73, 3.15, 3.15, 3.15, 3.15, 3.15, 3.15]}, "next_atom_beyond_those_A": 4.46, "Voronoi_volume_A3": 15.6}, "nearest_atom_to_that_site_now_A": 2.7, "Be_to_that_A": 5.23, "over_the_lowest_form_eV": {"r²SCAN": 0.0}}, {"form": "B", "Be": {"neighbours_A": {"Mo": [2.73, 2.73, 2.73, 2.73, 2.73, 2.73, 2.74, 2.74, 3.09, 3.09, 3.09, 3.09, 3.1, 3.11]}, "next_atom_beyond_those_A": 4.45, "Voronoi_volume_A3": 15.5, "from_the_nearest_Mo_site_A": 0.01, "Bader_charge_e": 0.71}, "emptiest_Mo_site_before_it_was_emptied": {"neighbours_A": {"Mo": [2.73, 2.73, 2.73, 2.73, 2.73, 2.73, 2.73, 2.73, 3.15, 3.15, 3.15, 3.15, 3.15, 3.15]}, "next_atom_beyond_those_A": 4.46, "Voronoi_volume_A3": 15.6}, "nearest_atom_to_that_site_now_A": 2.71, "Be_to_that_A": 6.86, "over_the_lowest_form_eV": {"r²SCAN": 0.01}}, {"form": "C", "Be": {"neighbours_A": {"Mo": [2.7, 2.7, 2.7, 2.72, 2.73, 2.73, 2.73, 3.09, 3.09, 3.09, 3.09, 3.09, 3.09]}, "next_atom_beyond_those_A": 4.44, "Voronoi_volume_A3": 16.7, "from_the_nearest_Mo_site_A": 0.02, "Bader_charge_e": 0.66}, "emptiest_Mo_site_before_it_was_emptied": {"neighbours_A": {"Mo": [2.73, 2.73, 2.73, 2.73, 2.73, 2.73, 2.73, 2.73, 3.15, 3.15, 3.15, 3.15, 3.15, 3.15]}, "next_atom_beyond_those_A": 4.46, "Voronoi_volume_A3": 15.6}, "nearest_atom_to_that_site_now_A": 2.67, "Be_to_that_A": 2.74, "over_the_lowest_form_eV": {"r²SCAN": 0.02}}, {"form": "D", "Be": {"neighbours_A": {"Mo": [2.73, 2.73, 2.73, 2.73, 2.73, 2.73, 2.73, 2.73, 3.08, 3.08, 3.09, 3.1, 3.1, 3.1]}, "next_atom_beyond_those_A": 4.45, "Voronoi_volume_A3": 15.4, "from_the_nearest_Mo_site_A": 0.0, "Bader_charge_e": 0.7}, "emptiest_Mo_site_before_it_was_emptied": {"neighbours_A": {"Mo": [2.73, 2.73, 2.73, 2.73, 2.73, 2.73, 2.73, 2.73, 3.15, 3.15, 3.15, 3.15, 3.15, 3.15]}, "next_atom_beyond_those_A": 4.46, "Voronoi_volume_A3": 15.6}, "nearest_atom_to_that_site_now_A": 2.7, "Be_to_that_A": 4.46, "over_the_lowest_form_eV": {"r²SCAN": 0.06}}, {"form": "E", "Be": {"neighbours_A": {"Mo": [2.7, 2.7, 2.7, 2.7, 2.73, 2.74, 2.74, 2.74, 3.05, 3.08, 3.08, 3.08, 3.08]}, "next_atom_beyond_those_A": 4.42, "Voronoi_volume_A3": 15.5, "from_the_nearest_Mo_site_A": 0.05, "Bader_charge_e": 0.61}, "emptiest_Mo_site_before_it_was_emptied": {"neighbours_A": {"Mo": [2.73, 2.73, 2.73, 2.73, 2.73, 2.73, 2.73, 2.73, 3.15, 3.15, 3.15, 3.15, 3.15, 3.15]}, "next_atom_beyond_those_A": 4.46, "Voronoi_volume_A3": 15.6}, "nearest_atom_to_that_site_now_A": 2.7, "Be_to_that_A": 3.2, "over_the_lowest_form_eV": {"r²SCAN": 0.21}}], "lowest_form_over_the_lowest_state_of_Be_here_eV": {"r²SCAN": 3.07, "PBEsol": 2.99, "RPBE": 2.77}, "main_hops": [{"hop": 1, "between_forms": ["C", "C"], "atoms_that_move_A": [["Be", 2.76]], "Be_at_the_top": {"neighbours_A": {"Mo": [2.59, 2.59, 2.59, 2.59, 2.59, 2.59]}, "next_atom_beyond_those_A": 3.39, "Voronoi_volume_A3": 18.6}, "top_over_its_two_ends_eV": {"r²SCAN": [0.5, 0.5]}, "top_over_the_lowest_form_eV": {"r²SCAN": 0.52}}, {"hop": 2, "between_forms": ["C", "E"], "atoms_that_move_A": [["Mo", 2.64]], "Mo_at_the_top": {"neighbours_A": {"Mo": [2.58, 2.59, 2.72, 2.74, 2.75], "Be": [2.67]}, "next_atom_beyond_those_A": 3.12, "Voronoi_volume_A3": 19.1, "Bader_charge_e": -0.0}, "top_over_its_two_ends_eV": {"r²SCAN": [1.27, 1.08]}, "top_over_the_lowest_form_eV": {"r²SCAN": 1.29}}], "lowest_route_in_any_direction": {"hops_in_a_repeat": 5, "repeat_A": 2.74, "highest_hop": 2, "migration_barrier_eV": {"r²SCAN": 1.29, "PBEsol": 1.21, "RPBE": 1.15}}}, {"defect": "Be as an interstitial, or on a site beside an interstitial Mo atom", "searched": {"PET-MAD": {"starts": 47, "forms": 5, "paths": 98}, "r²SCAN": {"forms": 1, "paths": 1}}, "forms": [{"form": "A", "Be": {"neighbours_A": {"Mo": [2.03, 2.03, 2.26, 2.26, 2.26, 2.26]}, "next_atom_beyond_those_A": 3.52, "Voronoi_volume_A3": 10.3, "from_the_nearest_Mo_site_A": 1.58, "Bader_charge_e": 1.01}, "over_the_lowest_form_eV": {"r²SCAN": 0.0}}], "lowest_form_over_the_lowest_state_of_Be_here_eV": {"r²SCAN": 3.15, "PBEsol": 3.23, "RPBE": 3.0}, "main_hops": [{"hop": 1, "between_forms": ["A", "A"], "atoms_that_move_A": [["Be", 1.58]], "Be_at_the_top": {"neighbours_A": {"Mo": [2.1, 2.1, 2.1, 2.1]}, "next_atom_beyond_those_A": 2.76, "Voronoi_volume_A3": 11.0, "Bader_charge_e": 0.99}, "top_over_its_two_ends_eV": {"r²SCAN": [0.81, 0.81]}, "top_over_the_lowest_form_eV": {"r²SCAN": 0.81}}], "lowest_route_in_any_direction": {"hops_in_a_repeat": 2, "repeat_A": 3.15, "highest_hop": 1, "migration_barrier_eV": {"r²SCAN": 0.81, "PBEsol": 0.73, "RPBE": 0.72}}}], "at_the_boundary": [{"defect": "Be on a site", "searched": {"PET-MAD": {"starts": 28, "forms": 12}, "r²SCAN": {"forms": 1}}, "forms": [{"form": "A", "Be": {"height_A": 0.11, "neighbours_A": {"Mo": [2.5, 2.52, 2.53, 2.59, 2.59, 2.61, 2.61, 2.79, 2.82, 2.95, 2.95]}, "next_atom_beyond_those_A": 4.2, "Voronoi_volume_A3": 13.6, "from_the_nearest_Mo_site_A": 0.12, "Bader_charge_e": 0.72}, "over_the_lowest_form_eV": {"r²SCAN": 0.0}}], "lowest_form_over_the_lowest_state_of_Be_here_eV": {"r²SCAN": 0.0, "PBEsol": 0.0, "RPBE": 0.0}}, {"defect": "Be in place of Mo, with one Mo vacancy", "searched": {"PET-MAD": {"starts": 284, "forms": 269, "paths": 258}, "r²SCAN": {"forms": 21, "paths": 9, "further_tops_looked_at": 10}}, "forms": [{"form": "A", "Be": {"height_A": 0.11, "neighbours_A": {"Mo": [2.47, 2.52, 2.54, 2.57, 2.57, 2.6, 2.61, 2.75, 2.8, 2.97, 2.97]}, "next_atom_beyond_those_A": 4.09, "Voronoi_volume_A3": 13.4, "from_the_nearest_Mo_site_A": 0.16, "Bader_charge_e": 0.74}, "emptiest_Mo_site_before_it_was_emptied": {"height_A": 0.08, "neighbours_A": {"Mo": [2.55, 2.6, 2.64, 2.67, 2.67, 2.67, 2.67, 2.96, 2.97, 3.07, 3.07]}, "next_atom_beyond_those_A": 4.21, "Voronoi_volume_A3": 15.1}, "nearest_atom_to_that_site_now_A": 2.15, "Be_to_that_A": 5.08, "over_the_lowest_form_eV": {"r²SCAN": 0.0}}, {"form": "B", "Be": {"height_A": 0.09, "neighbours_A": {"Mo": [2.45, 2.49, 2.5, 2.52, 2.54, 2.54, 2.69, 2.74, 2.91, 3.08]}, "next_atom_beyond_those_A": 4.08, "Voronoi_volume_A3": 14.0, "from_the_nearest_Mo_site_A": 0.21}, "emptiest_Mo_site_before_it_was_emptied": {"height_A": 1.47, "neighbours_A": {"Mo": [2.63, 2.64, 2.67, 2.67, 2.68, 2.68, 2.73, 2.85, 3.07, 3.17, 3.17, 3.29, 3.29]}, "next_atom_beyond_those_A": 4.32, "Voronoi_volume_A3": 15.7}, "nearest_atom_to_that_site_now_A": 2.35, "Be_to_that_A": 2.76, "over_the_lowest_form_eV": {"r²SCAN": 0.51}}, {"form": "C", "Be": {"height_A": 1.59, "neighbours_A": {"Mo": [2.41, 2.51, 2.51, 2.57, 2.63, 2.63, 2.66, 2.71, 2.9, 2.9, 2.91]}, "next_atom_beyond_those_A": 3.9, "Voronoi_volume_A3": 13.4, "from_the_nearest_Mo_site_A": 0.33, "Bader_charge_e": 0.81}, "emptiest_Mo_site_before_it_was_emptied": {"height_A": 0.08, "neighbours_A": {"Mo": [2.55, 2.6, 2.64, 2.67, 2.67, 2.67, 2.67, 2.96, 2.97, 3.07, 3.07]}, "next_atom_beyond_those_A": 4.21, "Voronoi_volume_A3": 15.1}, "nearest_atom_to_that_site_now_A": 2.16, "Be_to_that_A": 4.77, "over_the_lowest_form_eV": {"r²SCAN": 0.59}}, {"form": "D", "Be": {"height_A": 1.6, "neighbours_A": {"Mo": [2.41, 2.52, 2.55, 2.59, 2.64, 2.65, 2.72, 2.84, 2.86, 2.97]}, "next_atom_beyond_those_A": 3.59, "Voronoi_volume_A3": 14.7, "from_the_nearest_Mo_site_A": 0.23, "Bader_charge_e": 0.8}, "emptiest_Mo_site_before_it_was_emptied": {"height_A": 0.08, "neighbours_A": {"Mo": [2.55, 2.6, 2.64, 2.67, 2.67, 2.67, 2.67, 2.96, 2.97, 3.07, 3.07]}, "next_atom_beyond_those_A": 4.21, "Voronoi_volume_A3": 15.1}, "nearest_atom_to_that_site_now_A": 2.19, "Be_to_that_A": 2.72, "over_the_lowest_form_eV": {"r²SCAN": 0.69}}, {"form": "E", "Be": {"height_A": 2.38, "neighbours_A": {"Mo": [2.49, 2.52, 2.52, 2.63, 2.65, 2.68, 2.8, 2.93, 3.04, 3.09]}, "next_atom_beyond_those_A": 3.14, "Voronoi_volume_A3": 15.2, "from_the_nearest_Mo_site_A": 0.35, "Bader_charge_e": 0.78}, "emptiest_Mo_site_before_it_was_emptied": {"height_A": 0.08, "neighbours_A": {"Mo": [2.55, 2.6, 2.64, 2.67, 2.67, 2.67, 2.67, 2.96, 2.97, 3.07, 3.07]}, "next_atom_beyond_those_A": 4.21, "Voronoi_volume_A3": 15.1}, "nearest_atom_to_that_site_now_A": 2.19, "Be_to_that_A": 4.48, "over_the_lowest_form_eV": {"r²SCAN": 1.32}}, {"form": "F", "Be": {"height_A": 2.32, "neighbours_A": {"Mo": [2.54, 2.59, 2.59, 2.63, 2.64, 2.86, 3.07, 3.07, 3.08, 3.09]}, "next_atom_beyond_those_A": 3.44, "Voronoi_volume_A3": 18.3, "from_the_nearest_Mo_site_A": 0.27, "Bader_charge_e": 0.69}, "emptiest_Mo_site_before_it_was_emptied": {"height_A": 1.47, "neighbours_A": {"Mo": [2.63, 2.64, 2.67, 2.67, 2.68, 2.68, 2.73, 2.85, 3.07, 3.17, 3.17, 3.29, 3.29]}, "next_atom_beyond_those_A": 4.32, "Voronoi_volume_A3": 15.7}, "nearest_atom_to_that_site_now_A": 2.43, "Be_to_that_A": 2.83, "over_the_lowest_form_eV": {"r²SCAN": 1.79}}], "lowest_form_over_the_lowest_state_of_Be_here_eV": {"r²SCAN": 1.46, "PBEsol": 1.47, "RPBE": 1.38}, "main_hops": [{"hop": 1, "between_forms": ["D", "one that isn't listed"], "atoms_that_move_A": [["Mo", 1.56], ["Mo", 0.83]], "Mo_at_the_top": {"height_A": 0.35, "neighbours_A": {"Be": [2.35], "Mo": [2.52, 2.63, 2.89, 2.9, 2.9, 2.93]}, "next_atom_beyond_those_A": 3.27, "Voronoi_volume_A3": 18.2}, "top_over_the_lowest_form_eV": {"r²SCAN": 1.17}}, {"hop": 2, "between_forms": ["B", "D"], "atoms_that_move_A": [["Be", 2.81]], "Be_at_the_top": {"height_A": 0.91, "neighbours_A": {"Mo": [2.34, 2.39, 2.42, 2.46, 2.5]}, "next_atom_beyond_those_A": 2.85, "Voronoi_volume_A3": 15.0, "Bader_charge_e": 1.22}, "top_over_its_two_ends_eV": {"r²SCAN": [0.74, 0.55]}, "top_over_the_lowest_form_eV": {"r²SCAN": 1.24}}, {"hop": 3, "between_forms": ["F", "C"], "atoms_that_move_A": [["Be", 3.09], ["Mo", 2.37]], "Be_at_the_top": {"height_A": 1.89, "neighbours_A": {"Mo": [2.59, 2.65, 2.81, 2.81, 2.91, 2.91, 3.02, 3.02]}, "next_atom_beyond_those_A": 3.34, "Voronoi_volume_A3": 19.4, "Bader_charge_e": 0.71}, "top_over_its_two_ends_eV": {"r²SCAN": [0.14, 1.35]}, "top_over_the_lowest_form_eV": {"r²SCAN": 1.93}}, {"hop": 4, "between_forms": ["F", "E"], "atoms_that_move_A": [["Mo", 2.45]], "Mo_at_the_top": {"height_A": 0.75, "neighbours_A": {"Mo": [2.41, 2.51, 2.55, 2.64, 2.89]}, "next_atom_beyond_those_A": 3.12, "Voronoi_volume_A3": 18.2, "Bader_charge_e": -0.07}, "top_over_its_two_ends_eV": {"r²SCAN": [0.71, 1.18]}, "top_over_the_lowest_form_eV": {"r²SCAN": 2.5}}], "lowest_route_along_[1-10]": {"hops_in_a_repeat": 10, "repeat_A": {"[1-10]": 4.46, "[22-1]": 0.0}, "highest_hop": 2, "migration_barrier_eV": {"r²SCAN": 1.24, "PBEsol": 1.11, "RPBE": 1.05}}, "lowest_route_along_[22-1]": {"hops_in_a_repeat": 13, "repeat_A": {"[1-10]": 2.23, "[22-1]": 4.73}, "highest_hop": 4, "migration_barrier_eV": {"r²SCAN": 2.5, "PBEsol": 2.38, "RPBE": 2.26}}}, {"defect": "Be as an interstitial, or on a site beside an interstitial Mo atom", "searched": {"PET-MAD": {"starts": 197, "forms": 69, "paths": 866}, "r²SCAN": {"forms": 15, "paths": 9, "further_tops_looked_at": 63}}, "forms": [{"form": "A", "Be": {"height_A": 0.07, "neighbours_A": {"Mo": [2.29, 2.32, 2.32, 2.33, 2.37, 2.38, 2.39]}, "next_atom_beyond_those_A": 3.19, "Voronoi_volume_A3": 11.8, "from_the_nearest_Mo_site_A": 2.15, "Bader_charge_e": 1.1}, "over_the_lowest_form_eV": {"r²SCAN": 0.0}}, {"form": "B", "Be": {"height_A": 0.13, "neighbours_A": {"Mo": [2.3, 2.31, 2.32, 2.34, 2.37, 2.38, 2.39]}, "next_atom_beyond_those_A": 3.19, "Voronoi_volume_A3": 11.8, "from_the_nearest_Mo_site_A": 2.1}, "over_the_lowest_form_eV": {"r²SCAN": 0.02}}, {"form": "C", "Be": {"height_A": 0.13, "neighbours_A": {"Mo": [2.3, 2.31, 2.31, 2.34, 2.37, 2.38, 2.39]}, "next_atom_beyond_those_A": 3.19, "Voronoi_volume_A3": 11.8, "from_the_nearest_Mo_site_A": 2.1}, "over_the_lowest_form_eV": {"r²SCAN": 0.02}}, {"form": "D", "Be": {"height_A": 1.53, "neighbours_A": {"Mo": [2.21, 2.3, 2.37, 2.4, 2.4, 2.49]}, "next_atom_beyond_those_A": 3.02, "Voronoi_volume_A3": 12.8, "from_the_nearest_Mo_site_A": 1.23}, "host_atoms_well_off_their_sites": 1, "over_the_lowest_form_eV": {"r²SCAN": 0.69}}, {"form": "E", "Be": {"height_A": 1.54, "neighbours_A": {"Mo": [2.48, 2.6, 2.6, 2.71, 2.71, 2.71, 2.76, 2.9, 2.91, 3.04, 3.04, 3.04]}, "next_atom_beyond_those_A": 3.92, "Voronoi_volume_A3": 15.1, "from_the_nearest_Mo_site_A": 0.35, "Bader_charge_e": 0.69}, "Mo_atom_farthest_off_a_site": {"height_A": 0.15, "neighbours_A": {"Mo": [2.39, 2.47, 2.54, 2.6, 2.74, 2.81, 2.82], "Be": [2.91]}, "next_atom_beyond_those_A": 3.23, "Voronoi_volume_A3": 15.6, "from_the_nearest_Mo_site_A": 1.21}, "Be_to_that_A": 2.91, "host_atoms_well_off_their_sites": 2, "over_the_lowest_form_eV": {"r²SCAN": 2.3}}, {"form": "F", "Be": {"height_A": 1.56, "neighbours_A": {"Mo": [2.49, 2.59, 2.59, 2.7, 2.7, 2.76, 2.77, 2.81, 2.84, 2.84, 2.97]}, "next_atom_beyond_those_A": 3.73, "Voronoi_volume_A3": 15.0, "from_the_nearest_Mo_site_A": 0.24, "Bader_charge_e": 0.76}, "Mo_atom_farthest_off_a_site": {"height_A": 0.66, "neighbours_A": {"Mo": [2.34, 2.46, 2.54, 2.65, 2.65, 2.84, 2.94, 2.95, 2.95]}, "next_atom_beyond_those_A": 3.16, "Voronoi_volume_A3": 15.1, "from_the_nearest_Mo_site_A": 1.6}, "Be_to_that_A": 4.82, "host_atoms_well_off_their_sites": 2, "over_the_lowest_form_eV": {"r²SCAN": 2.41}}, {"form": "G", "Be": {"height_A": 1.59, "neighbours_A": {"Mo": [2.49, 2.6, 2.6, 2.66, 2.67, 2.72, 2.74, 2.76, 2.82, 2.82, 2.98]}, "next_atom_beyond_those_A": 3.84, "Voronoi_volume_A3": 14.7, "from_the_nearest_Mo_site_A": 0.3}, "Mo_atom_farthest_off_a_site": {"height_A": 0.92, "neighbours_A": {"Mo": [2.26, 2.55, 2.57, 2.58, 2.63, 2.77, 2.87]}, "next_atom_beyond_those_A": 3.17, "Voronoi_volume_A3": 15.5, "from_the_nearest_Mo_site_A": 1.24}, "Be_to_that_A": 5.53, "host_atoms_well_off_their_sites": 2, "over_the_lowest_form_eV": {"r²SCAN": 2.72}}], "lowest_form_over_the_lowest_state_of_Be_here_eV": {"r²SCAN": 0.21, "PBEsol": 0.22, "RPBE": 0.14}, "main_hops": [{"hop": 1, "between_forms": ["D", "A"], "atoms_that_move_A": [["Be", 2.69], ["Mo", 1.08]], "Be_at_the_top": {"height_A": 0.99, "neighbours_A": {"Mo": [2.17, 2.21]}, "next_atom_beyond_those_A": 2.46, "Voronoi_volume_A3": 13.8, "Bader_charge_e": 1.21}, "top_over_its_two_ends_eV": {"r²SCAN": [0.56, 1.25]}, "top_over_the_lowest_form_eV": {"r²SCAN": 1.25}}, {"hop": 2, "between_forms": ["B", "E"], "atoms_that_move_A": [["Mo", 3.18], ["Be", 2.57], ["Mo", 1.23]], "Be_at_the_top": {"height_A": 1.7, "neighbours_A": {"Mo": [2.49, 2.52, 2.53, 2.6, 2.63, 2.65, 2.67, 2.76, 2.86, 3.01]}, "next_atom_beyond_those_A": 3.46, "Voronoi_volume_A3": 14.5, "Bader_charge_e": 0.68}, "top_over_its_two_ends_eV": {"r²SCAN": [2.64, 0.36]}, "top_over_the_lowest_form_eV": {"r²SCAN": 2.66}}, {"hop": 3, "between_forms": ["G", "F"], "atoms_that_move_A": [["Mo", 1.55], ["Mo", 1.53]], "Mo_at_the_top": {"height_A": 1.37, "neighbours_A": {"Mo": [2.36, 2.43, 2.6, 2.61, 2.61, 2.72, 2.93, 2.94]}, "next_atom_beyond_those_A": 3.24, "Voronoi_volume_A3": 15.5}, "top_over_its_two_ends_eV": {"r²SCAN": [0.54, 0.85]}, "top_over_the_lowest_form_eV": {"r²SCAN": 3.26}}], "lowest_route_along_[1-10]": {"hops_in_a_repeat": 2, "repeat_A": {"[1-10]": 4.46, "[22-1]": 0.0}, "highest_hop": 1, "migration_barrier_eV": {"r²SCAN": 1.25, "PBEsol": 1.18, "RPBE": 1.16}}, "lowest_route_along_[22-1]": {"hops_in_a_repeat": 11, "repeat_A": {"[1-10]": 2.23, "[22-1]": 4.73}, "highest_hop": 3, "migration_barrier_eV": {"r²SCAN": 3.26, "PBEsol": 3.16, "RPBE": 3.08}}}], "result": {"in the perfect crystal": {"carried_in_r²SCAN_by": "Be as an interstitial, or on a site beside an interstitial Mo atom", "activation_energy_eV": {"r²SCAN": 3.95, "PBEsol": 3.96, "RPBE": 3.72}}, "along [1-10]": {"carried_in_r²SCAN_by": "Be as an interstitial, or on a site beside an interstitial Mo atom", "activation_energy_eV": {"r²SCAN": 1.46, "PBEsol": 1.41, "RPBE": 1.29}}, "along [22-1]": {"carried_in_r²SCAN_by": "Be as an interstitial, or on a site beside an interstitial Mo atom", "activation_energy_eV": {"r²SCAN": 3.47, "PBEsol": 3.38, "RPBE": 3.22}}, "segregation_energy_eV_negative_if_bound": {"r²SCAN": -1.23, "PBEsol": -1.14, "RPBE": -1.05}, "easiest_top_over_the_lowest_state_in_the_perfect_crystal_eV": {"r²SCAN": 0.23, "PBEsol": 0.27, "RPBE": 0.24}, "easiest_direction_less_the_perfect_crystal_eV": {"r²SCAN": -2.5, "PBEsol": -2.56, "RPBE": -2.43}, "agreement": "The methods agree on the sign. In r²SCAN, PBEsol and RPBE the activation energy is lower along the boundary. They span 0.13 eV, or 5% of the largest.", "with_the_segregation_energy_counted": {"about": "That difference plus the segregation energy is the change in the activation energy of the flux of Be, while it's dilute and in equilibrium with the perfect crystal. A strongly bound one soon fills its sites, and then gains less.", "easiest_direction_less_the_perfect_crystal_eV": {"r²SCAN": -3.72, "PBEsol": -3.7, "RPBE": -3.48}, "agreement": "The methods agree on the sign. In r²SCAN, PBEsol and RPBE that flux has a lower activation energy along the boundary. They span 0.24 eV, or 6% of the largest."}, "log10_rates": {"about": "The common logarithm of (kT/h) exp(−E/kT), per second, with that activation energy as E. The prefactor is assumed, and entropies and correlation are left out, so it may be off by a few powers of ten.", "at_100_C": {"easiest direction": {"r²SCAN": -6.8, "PBEsol": -6.2, "RPBE": -4.5, "spread": 2.3}, "perfect crystal": {"r²SCAN": -40.5, "PBEsol": -40.6, "RPBE": -37.4, "spread": 3.2}}, "at_400_C": {"easiest direction": {"r²SCAN": 2.2, "PBEsol": 2.6, "RPBE": 3.5, "spread": 1.3}, "perfect crystal": {"r²SCAN": -16.4, "PBEsol": -16.5, "RPBE": -14.7, "spread": 1.8}}}}, "structures": {"of": "Be as an interstitial, or on a site beside an interstitial Mo atom, at the boundary, relaxed in r²SCAN", "cell_A": [[8.9117, 0.0, 0.0], [0.0, 9.4523, 0.0], [0.0, 0.0, 27.2938]], "boundary_at_z_A": 13.65, "symbols": "Mo Mo Mo Mo Mo Mo Mo Mo Mo Mo Mo Mo Mo Mo Mo Mo Mo Mo Mo Mo Mo Mo Mo Mo Mo Mo Mo Mo Mo Mo Mo Mo Mo Mo Mo Mo Mo Mo Mo Mo Mo Mo Mo Mo Mo Mo Mo Mo Mo Mo Mo Mo Mo Mo Mo Mo Mo Mo Mo Mo Mo Mo Mo Mo Mo Mo Mo Mo Mo Mo Mo Mo Mo Mo Mo Mo Mo Mo Mo Mo Mo Mo Mo Mo Mo Mo Mo Mo Mo Mo Mo Mo Mo Mo Mo Mo Mo Mo Mo Mo Mo Mo Mo Mo Mo Mo Mo Mo Mo Mo Mo Mo Mo Mo Mo Mo Mo Mo Mo Mo Mo Mo Mo Mo Mo Mo Mo Mo Mo Mo Mo Mo Mo Mo Mo Mo Mo Mo Mo Mo Mo Mo Mo Mo Be", "lowest_form_A": [[1.11, 3.7, 0.08], [1.11, 1.07, 0.3], [-1.11, 3.19, 1.47], [3.34, 0.53, 25.36], [-1.11, 3.08, 26.03], [5.57, 3.7, 0.08], [5.57, 1.07, 0.3], [3.34, 3.19, 1.47], [7.8, 0.53, 25.36], [3.34, 3.08, 26.03], [3.34, 8.43, 0.08], [3.34, 5.8, 0.3], [1.11, 7.92, 1.47], [5.57, 5.26, 25.36], [1.11, 7.8, 26.03], [7.8, 8.43, 0.08], [7.8, 5.8, 0.3], [5.57, 7.92, 1.47], [10.03, 5.26, 25.36], [5.57, 7.8, 26.03], [3.34, 0.62, 2.08], [1.11, 2.66, 2.86], [1.11, 0.06, 3.55], [3.34, 2.13, 4.34], [1.11, 4.25, 5.04], [1.11, 1.62, 5.8], [-1.12, 3.73, 6.52], [3.34, 1.08, 7.3], [1.11, 3.2, 8.0], [1.11, 0.57, 8.77], [-1.12, 2.69, 9.49], [3.34, 0.0, 10.24], [1.11, 2.15, 10.97], [-1.12, 4.19, 11.68], [3.34, 1.55, 12.3], [1.12, 1.02, 13.73], [1.01, 3.64, 14.05], [3.34, 1.52, 15.16], [-1.11, 4.11, 15.77], [1.12, 2.06, 16.53], [1.1, 4.67, 17.25], [-1.11, 2.59, 18.02], [1.12, 0.46, 18.71], [1.11, 3.1, 19.49], [3.34, 0.98, 20.2], [-1.11, 3.63, 20.99], [1.12, 1.52, 21.69], [1.11, 4.14, 22.44], [3.34, 2.02, 23.16], [-1.12, 4.68, 23.94], [1.11, 2.56, 24.65], [7.8, 0.62, 2.08], [5.57, 2.66, 2.86], [5.57, 0.06, 3.55], [7.8, 2.13, 4.34], [5.57, 4.25, 5.04], [5.57, 1.62, 5.8], [3.34, 3.73, 6.5], [7.8, 1.09, 7.31], [5.57, 3.2, 8.0], [5.57, 0.57, 8.77], [3.34, 2.68, 9.45], [7.8, 0.03, 10.28], [5.57, 2.15, 10.97], [3.34, 4.21, 11.56], [7.79, 1.65, 12.38], [5.55, 1.03, 13.72], [5.69, 3.66, 14.05], [7.8, 1.52, 15.13], [3.35, 4.15, 15.9], [5.57, 2.06, 16.54], [5.59, 4.67, 17.25], [3.34, 2.59, 18.04], [5.57, 0.46, 18.71], [5.57, 3.1, 19.49], [7.8, 0.99, 20.19], [3.34, 3.63, 20.99], [5.57, 1.52, 21.69], [5.57, 4.14, 22.44], [7.8, 2.02, 23.16], [3.34, 4.68, 23.95], [5.57, 2.56, 24.65], [5.57, 5.35, 2.08], [3.34, 7.39, 2.85], [3.34, 4.79, 3.55], [5.57, 6.86, 4.34], [3.34, 8.98, 5.04], [3.34, 6.35, 5.79], [1.11, 8.46, 6.52], [5.57, 5.81, 7.3], [3.34, 7.92, 8.01], [3.34, 5.31, 8.73], [1.11, 7.42, 9.49], [5.58, 4.76, 10.25], [3.34, 6.9, 10.98], [1.1, 8.9, 11.71], [5.56, 6.35, 12.38], [3.34, 5.71, 13.73], [3.35, 8.36, 13.98], [5.57, 6.26, 15.12], [1.12, 8.83, 15.74], [3.35, 6.8, 16.53], [3.34, 9.38, 17.23], [1.11, 7.32, 18.01], [3.34, 5.21, 18.75], [3.34, 7.82, 19.48], [5.58, 5.72, 20.2], [1.11, 8.36, 20.98], [3.34, 6.25, 21.7], [3.34, 8.87, 22.44], [5.57, 6.75, 23.16], [1.11, 9.41, 23.94], [3.34, 7.28, 24.66], [10.02, 5.35, 2.08], [7.8, 7.39, 2.85], [7.8, 4.79, 3.55], [10.02, 6.86, 4.34], [7.8, 8.98, 5.04], [7.8, 6.35, 5.8], [5.57, 8.46, 6.52], [10.02, 5.81, 7.3], [7.8, 7.92, 8.02], [7.8, 5.3, 8.76], [5.57, 7.42, 9.49], [10.01, 4.76, 10.25], [7.8, 6.88, 10.99], [5.58, 8.91, 11.71], [10.03, 6.35, 12.38], [7.8, 5.76, 13.72], [7.8, 8.4, 13.95], [10.04, 6.26, 15.12], [5.57, 8.83, 15.73], [7.8, 6.8, 16.52], [7.8, 9.39, 17.22], [5.57, 7.32, 18.01], [7.8, 5.2, 18.73], [7.8, 7.82, 19.48], [10.02, 5.72, 20.2], [5.57, 8.36, 20.98], [7.8, 6.25, 21.69], [7.8, 8.87, 22.44], [10.02, 6.75, 23.16], [5.57, 9.41, 23.94], [7.8, 7.28, 24.66], [3.36, 3.34, 13.72]], "top_of_the_easiest_route_A": [[1.11, 3.7, 0.08], [1.11, 1.07, 0.3], [-1.11, 3.19, 1.47], [3.34, 0.53, 25.36], [-1.11, 3.08, 26.03], [5.57, 3.7, 0.08], [5.57, 1.07, 0.3], [3.34, 3.19, 1.47], [7.8, 0.53, 25.36], [3.34, 3.08, 26.03], [3.34, 8.43, 0.08], [3.34, 5.8, 0.3], [1.11, 7.92, 1.47], [5.57, 5.26, 25.36], [1.11, 7.8, 26.03], [7.8, 8.43, 0.08], [7.8, 5.8, 0.3], [5.57, 7.92, 1.47], [10.03, 5.26, 25.36], [5.57, 7.8, 26.03], [3.33, 0.63, 2.08], [1.1, 2.66, 2.86], [1.09, 0.06, 3.55], [3.3, 2.14, 4.33], [1.07, 4.26, 5.04], [1.06, 1.63, 5.8], [-1.17, 3.74, 6.52], [3.27, 1.11, 7.28], [1.04, 3.21, 8.01], [1.03, 0.59, 8.74], [-1.2, 2.71, 9.49], [3.24, 0.08, 10.21], [1.02, 2.2, 10.99], [-1.22, 4.19, 11.71], [3.25, 1.7, 12.38], [1.05, 1.07, 13.74], [1.17, 3.7, 14.02], [3.39, 1.44, 15.13], [-1.04, 4.09, 15.76], [1.19, 2.05, 16.51], [1.19, 4.64, 17.22], [-1.04, 2.58, 18.01], [1.19, 0.46, 18.74], [1.18, 3.09, 19.48], [3.4, 0.98, 20.2], [-1.06, 3.62, 20.98], [1.16, 1.51, 21.7], [1.15, 4.13, 22.44], [3.37, 2.02, 23.16], [-1.09, 4.68, 23.94], [1.13, 2.55, 24.66], [7.78, 0.63, 2.08], [5.55, 2.66, 2.85], [5.54, 0.06, 3.55], [7.76, 2.13, 4.33], [5.53, 4.26, 5.04], [5.52, 1.63, 5.8], [3.28, 3.74, 6.51], [7.73, 1.11, 7.29], [5.5, 3.21, 8.02], [5.49, 0.59, 8.75], [3.26, 2.71, 9.48], [7.68, 0.06, 10.23], [5.46, 2.18, 11.0], [3.28, 4.24, 11.76], [7.67, 1.63, 12.38], [5.5, 0.89, 13.76], [5.54, 3.6, 13.88], [7.83, 1.56, 15.1], [3.41, 4.08, 15.69], [5.64, 2.05, 16.53], [5.64, 4.63, 17.23], [3.42, 2.57, 18.01], [5.64, 0.47, 18.78], [5.62, 3.08, 19.48], [7.86, 0.98, 20.2], [3.39, 3.62, 20.98], [5.61, 1.52, 21.71], [5.6, 4.13, 22.44], [7.83, 2.02, 23.16], [3.36, 4.68, 23.95], [5.58, 2.56, 24.66], [5.55, 5.35, 2.08], [3.32, 7.39, 2.85], [3.32, 4.79, 3.55], [5.53, 6.86, 4.34], [3.3, 8.99, 5.03], [3.29, 6.36, 5.8], [1.05, 8.47, 6.5], [5.5, 5.82, 7.31], [3.27, 7.94, 7.99], [3.27, 5.3, 8.77], [1.02, 7.42, 9.44], [5.49, 4.78, 10.29], [3.24, 6.87, 10.92], [0.9, 8.95, 11.6], [5.5, 6.42, 12.41], [3.36, 5.88, 13.76], [2.82, 8.52, 13.03], [5.67, 6.21, 15.19], [1.19, 8.84, 15.77], [3.44, 6.76, 16.57], [3.43, 9.36, 17.25], [1.19, 7.3, 18.02], [3.41, 5.17, 18.71], [3.41, 7.81, 19.5], [5.63, 5.7, 20.2], [1.16, 8.35, 20.99], [3.38, 6.23, 21.69], [3.38, 8.86, 22.45], [5.6, 6.74, 23.16], [1.13, 9.4, 23.95], [3.35, 7.28, 24.65], [10.01, 5.35, 2.08], [7.78, 7.39, 2.85], [7.77, 4.79, 3.55], [9.99, 6.86, 4.34], [7.76, 8.99, 5.03], [7.74, 6.36, 5.8], [5.51, 8.47, 6.51], [9.96, 5.82, 7.3], [7.72, 7.94, 7.99], [7.71, 5.31, 8.77], [5.48, 7.43, 9.47], [9.94, 4.76, 10.26], [7.7, 6.89, 10.97], [5.46, 8.94, 11.64], [9.92, 6.31, 12.34], [7.77, 5.74, 13.73], [7.87, 8.35, 13.96], [10.07, 6.28, 15.11], [5.83, 8.86, 15.96], [7.91, 6.76, 16.55], [7.92, 9.39, 17.27], [5.67, 7.29, 18.08], [7.87, 5.17, 18.72], [7.87, 7.81, 19.5], [10.09, 5.7, 20.19], [5.62, 8.35, 21.0], [7.84, 6.23, 21.7], [7.83, 8.86, 22.45], [10.06, 6.74, 23.16], [5.59, 9.4, 23.95], [7.81, 7.28, 24.66], [4.22, 8.12, 14.64]]}, "run_times": ["search for forms and paths on the learned potential PET-MAD, 35 runs (127 to 145 atoms): 1 to 4,108 s each on 8 vCPUs (AMD EPYC 9755).", "search for forms and paths on the learned potential PET-MAD, 4 runs (143 to 145 atoms): 24 to 8,705 s each on 16 vCPUs (AMD EPYC 9755, Intel Xeon 6975P-C).", "force constants on the learned potential PET-MAD, from which DFT's optimiser starts, 23 runs (143 to 145 atoms): 46 to 350 s each on 8 vCPUs (AMD EPYC 9755).", "r²SCAN relaxations of forms, paths and saddles in the DFT code, 31 runs (143 to 145 atoms): 12 to 349 s each on one H100.", "r²SCAN single point, with a search for lower electronic states, in the DFT code, 31 runs (127 to 145 atoms): 33 to 60 s each on one H100.", "PBEsol stresses of the perfect crystal, for its lattice, in the DFT code (1 atoms): 5 s on 16 vCPUs (AMD EPYC).", "PBEsol single point, with a search for lower electronic states, in the DFT code, 14 runs (127 to 145 atoms): 21 to 39 s each on one H100.", "RPBE stresses of the perfect crystal, for its lattice, in the DFT code (1 atoms): 4 s on 16 vCPUs (AMD EPYC).", "RPBE single point, with a search for lower electronic states, in the DFT code, 14 runs (127 to 145 atoms): 16 to 37 s each on one H100.", "r²SCAN single point, with a search for lower electronic states, in the DFT code (144 atoms): 53 s on one H200.", "PBEsol single point, with a search for lower electronic states, in the DFT code (144 atoms): 33 s on one H200.", "RPBE single point, with a search for lower electronic states, in the DFT code (144 atoms): 27 s on one H200.", "r²SCAN relaxations of forms, paths and saddles in the DFT code, 12 runs (127 to 129 atoms): 339 to 1,246 s each on 8 vCPUs (AMD EPYC 9755).", "r²SCAN single point, with a search for lower electronic states, in the DFT code (128 atoms): 265 s on 16 vCPUs (AMD EPYC).", "PBEsol single point, with a search for lower electronic states, in the DFT code (128 atoms): 143 s on 16 vCPUs (AMD EPYC).", "RPBE single point, with a search for lower electronic states, in the DFT code (128 atoms): 108 s on 16 vCPUs (AMD EPYC)."]}